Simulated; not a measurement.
{"formula": "PbSiSe3", "space_group": "C2/m", "property": "orbital make-up of the electronic states", "method": {"name": "r²SCAN+rVV10, with Löwdin's projections of the states", "program": "our DFT code", "known_error": "In our tests on 61 crystals, our DFT code and VASP agreed within 0.05 eV on a centre and 1 point on a share nine times in ten, but another choice of orbitals often changes a share by 10 to 60% of itself, and typically moves a centre by 0.1 eV, or by 0.3 for an early metal's d and 0.7 for a metal's p."}, "notes": ["Our DFT code projects the states on free atoms' orbitals, made orthogonal by Löwdin's method, and our own script averages over energy, so counts and shares are approximate.", "A shell's centre is the mean energy of the middle 80% of its filled states, over all its element's atoms, and its marks are the means around their 10% and 90% points. Its count includes its share of the bonds, so a formally empty shell has one too.", "Energies are from the valence-band top, and states are counted down to −17 eV. A shell may have gaps between its marks, so its centre is a mean and needn't be a level. Weight in a distant band can pull a mark far out, and the centre too.", "The shares of the highest filled and the lowest empty state are means over any states that are degenerate with them. Those within 0.3 eV can differ, since a flatter band nearby can outweigh that state.", "The rest of the states lies in shells that aren't named, such as most elements' outer s, or in no orbital, as between the atoms.", "These states are calculated without spin–orbit coupling, which would split Pb 6p and Se 4p.", "The remaining notes are on the crystal's structure and ground state.", "Without spin–orbit coupling, the gap in r²SCAN+rVV10 of a compound of Pb, Bi or Po can be far wider than the real one, as it is in PbTe and Bi₂Te₃.", "With spin–orbit coupling a gap in r²SCAN+rVV10 is usually too narrow, so it needn't be nearer the real one than the gap without."], "structure": {"cell": {"a": 11.252, "b": 9.204, "c": 5.339, "beta": 93.25}, "sites": [["Pb", "4i", 0.189, 0, 0.8747], ["Si", "4g", 0, 0.3308, 0], ["Se", "4i", 0.3965, 0, 0.2334], ["Se", "8j", 0.1256, 0.2076, 0.2546]], "relaxed_in": "r²SCAN+rVV10", "starting_structure": "a calculated one from the Alexandria database"}, "values": {"filled_shells": {"Pb 6s": {"electrons_per_atom": 1.9, "centre_eV": -7.09, "lower_mark_eV": -8.4, "upper_mark_eV": -2.1}, "Pb 6p": {"electrons_per_atom": 1.6, "centre_eV": null, "lower_mark_eV": null, "upper_mark_eV": -0.9}, "Si 3p": {"electrons_per_atom": 2.3, "centre_eV": null, "lower_mark_eV": null, "upper_mark_eV": -2.3}, "Se 4p": {"electrons_per_atom": 4.5, "centre_eV": -2.15, "lower_mark_eV": -5.7, "upper_mark_eV": -0.4}}, "shares_within_0.3_eV_of_the_valence_band_top_percent": {"Se 4p": 92, "Pb 6p": 2, "Pb 6s": 2, "Si 3p": 1, "the rest": 2}, "shares_within_0.3_eV_of_the_conduction_band_bottom_percent": {"Pb 6p": 68, "Se 4p": 14, "Si 3p": 5, "the rest": 13}, "shares_of_the_highest_filled_state_percent": {"Se 4p": 95, "Pb 6s": 3, "Pb 6p": 1, "the rest": 2}, "shares_of_the_lowest_empty_state_percent": {"Pb 6p": 72, "Se 4p": 9, "Si 3p": 6, "the rest": 13}}, "ground_state": {"method": "r²SCAN+rVV10", "program": "our DFT code", "energy_above_hull_meV_per_atom": 28, "magnetic_order": "none"}, "notes_on_the_results": {"notes": ["Part of Pb 6p lies far down, among the s bands, which pull its lower mark down to −10.6 eV, and can pull its centre too, which comes out at −2.75 eV, so neither is given as a value.", "Part of Si 3p lies far down, among the s bands, which pull its lower mark down to −12.9 eV, and can pull its centre too, which comes out at −5.93 eV, so neither is given as a value."]}, "run_times": {"this_property": ["Our DFT code, r²SCAN+rVV10 single point with density of states (10 atoms, 80 k-points, 704-point k-mesh for the density of states): 41 s on 16 vCPUs (Intel Xeon)."]}}